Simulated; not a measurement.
{"molecule": "ReO2(NH2)", "what": "The cross section and rate for the ionisation of amidodioxorhenium by electrons, with its polarisability, in the gas", "formula": "H2NO2Re", "ligands": {"NH2": "amido"}, "about": "Each species is calculated as one molecule in vacuum, in its lowest form found. Molecules are chosen to fill series, and some have never been made.", "series": ["The ions of MO2(NH2), in the gas", "The ions of ReO2X, in the gas", "The ions of ReOₙ(NH2), in the gas"], "method": {"structure": "The lowest form found of the neutral, a singlet, from starts that the learned potential OrbMol-v2 proposed. It was relaxed in ωB97X-D3(BJ), in PySCF.", "cross_section": "The binary-encounter-Bethe (BEB) model of Kim and Rudd (Phys. Rev. A 50, 3954), a formula with no fitted constant, on the binding and kinetic energies of Hartree–Fock orbitals from PySCF 2.15.1. Those are in def2-TZVP. The level with the largest share (99%) of the orbital that ωB97X-D3(BJ)'s ion lacks is moved to ωB97M-V's vertical ionisation energy, as is any that lies above that, and the others keep Hartree–Fock's energies, which are often too deep. The rates depend strongly on those levels, so they're rougher than the peak. It's the total over all the ions that a collision gives, but leaves out excitation followed by autoionisation. Orbitals of like energies are listed together. Atoms beyond Ne have that basis uncontracted, and SBKJC core potentials, after Huo and Kim (Chem. Phys. Lett. 319, 576). Ionisation from those cores is left out.", "on_G₀W₀'s_levels": "The same sum, on ωB97X-D3(BJ)'s orbitals in that basis, with their binding energies from PySCF's G₀W₀ (density-fitted, by analytic continuation), and with no level moved. Each estimates a band of the photoelectron spectrum, without spin–orbit coupling, though beyond about 20 eV a real band often breaks up into satellites. Levels that DFT puts deeper than 40 eV only keep DFT's energies, and are marked so. A level's make-up is Löwdin's, in the free atoms' orbitals.", "dipole_and_polarisability": "ωB97M-V without its VV10 term, in PySCF, with all electrons in x2c-TZVPPall and diffuse functions. The polarisability is the electronic part alone, from the dipole in small static fields."}, "checks_against_measurements": ["On 1 measured peak cross section of a transition metal's compound, BEB on Hartree–Fock's levels is off by 0.30 Å² (2.0%), but that is too few to judge. BEB on G₀W₀'s levels is off by 9.7%.", "The rates, and the cross sections away from the peak, aren't checked.", "On 23 measured first photoelectron bands of transition metals' compounds (mostly closed shells), G₀W₀ is off by a mean of 0.25 eV (2.6%) and at most 0.7 eV, which passes the limit of 5% that was set beforehand. Their deeper levels aren't checked.", "On 16 measured polarisabilities (of hydrides, halides, three metallocenes and OsO4), ωB97M-V is off by a mean of 0.31 Å³ (3.6%), which passes the limit of 6% that was set beforehand, as do its trends. It had no case like this one, so this counts as unchecked."], "vertical_ionisation_energy_eV": {"ωB97M-V": 9.19, "PBE0-D3(BJ)": 9.0, "r²SCAN-D4": 8.84, "B2GP-PLYP-D3(BJ)": 9.01, "CCSD(T)": 8.99}, "Hartree–Fock_orbitals_[binding_eV,kinetic_eV,electrons]": [[10.5, 42.9, 2, "moved to the ionisation energy"], [12.8, 45.5, 2], [13.4, 63.3, 2], [14.1, 58.6, 2], [14.4, 47.0, 2], [15.1, 51.5, 2], [16.5, 62.1, 2], [17.0, 60.3, 2], [18.6, 45.3, 2], [20.0, 36.7, 2], [32.4, 52.7, 2], [34.0, 83.2, 2], [35.0, 78.8, 2], [61.2, 53.6, 4], [62.2, 52.6, 2], [104.2, 39.8, 2], [425.2, 601.9, 2], [560.5, 794.7, 4]], "BEB_cross_section_Å²": {"10 eV": 0.107, "12 eV": 0.383, "15 eV": 1.01, "20 eV": 2.75, "30 eV": 5.63, "50 eV": 8.25, "70 eV": 9.08, "100 eV": 9.2, "200 eV": 7.8, "500 eV": 4.83, "1000 eV": 2.99}, "its_peak": {"eV": 88, "Å²": 9.25}, "BEB_rate_coefficient_for_Maxwellian_electrons_m³_per_s": {"kT = 2 eV": {"value": 2.1e-16, "with_the_methods'_highest_and_lowest_ionisation_energies": [2.1e-16, 2.5e-16]}, "kT = 3 eV": {"value": 1.6e-15, "with_the_methods'_highest_and_lowest_ionisation_energies": [1.6e-15, 1.8e-15]}, "kT = 5 eV": {"value": 1e-14, "with_the_methods'_highest_and_lowest_ionisation_energies": [1e-14, 1.1e-14]}, "kT = 10 eV": {"value": 5.7e-14, "with_the_methods'_highest_and_lowest_ionisation_energies": [5.7e-14, 5.8e-14]}}, "on_G₀W₀'s_levels": {"G₀W₀_levels_[binding_eV,kinetic_eV,electrons,make-up]": [[8.8, 40.0, 2, "61% Re 5d, 27% Re 6s"], [11.8, 48.0, 2, "56% N 2p, 42% O 2p"], [11.8, 65.9, 2, "98% O 2p"], [12.5, 61.4, 2, "77% O 2p"], [13.3, 49.1, 2, "41% O 2p, 32% Re 5d"], [13.9, 53.5, 2, "62% O 2p, 37% Re 5d"], [14.6, 61.3, 4, "61% O 2p, 22% Re 5d"], [16.7, 46.3, 2, "51% N 2p, 28% Re 5d"], [18.6, 37.4, 2, "63% N 2p, 27% H 1s"], [28.1, 54.3, 2, "61% N 2s, 27% H 1s"], [28.4, 84.8, 2, "84% O 2s"], [29.3, 79.4, 2, "75% O 2s"], [54.2, 54.2, 2, "99% Re 5p", "DFT's"], [55.4, 53.0, 4, "95% Re 5p", "DFT's"], [93.1, 40.4, 2, "97% Re 5s", "DFT's"], [393.9, 601.4, 2, "100% N 1s", "DFT's"], [523.9, 793.9, 4, "100% O 1s", "DFT's"]], "BEB_cross_section_Å²": {"10 eV": 0.179, "12 eV": 0.515, "15 eV": 1.6, "20 eV": 3.85, "30 eV": 7.05, "50 eV": 9.9, "70 eV": 10.7, "100 eV": 10.7, "200 eV": 8.96, "500 eV": 5.49, "1000 eV": 3.39}, "its_peak": {"eV": 84, "Å²": 10.8}, "BEB_rate_coefficient_for_Maxwellian_electrons_m³_per_s": {"kT = 2 eV": 3.1e-16, "kT = 3 eV": 2.3e-15, "kT = 5 eV": 1.4e-14, "kT = 10 eV": 7.3e-14}, "agreement": "Its first level, at 8.84 eV, is 3% below ωB97M-V's vertical ionisation energy without its spin–orbit shift. Its peak is 17% above that on Hartree–Fock's levels, and its rate at kT = 3 eV is 46% above theirs."}, "in_ωB97M-V": {"dipole_moment_D": 5.01, "mean_polarisability_Å³": 8.03}, "atoms_in_ωB97X-D3(BJ)_Å": "Re 0.000 0.000 0.000; O -1.249 0.962 -0.592; O -0.125 -0.608 1.565; N 1.512 -0.390 -1.071; H 1.644 -0.055 -2.016; H 2.291 -0.961 -0.771", "run_times": ["ωB97X-D3(BJ) relaxations of a neutral species, with its vibrations, and its single points in four functionals and with spin–orbit coupling, and its ions at that structure, its Hartree–Fock orbitals and its dipole in small fields, in PySCF (6 atoms): 557 s on 4 vCPUs (AMD EPYC).", "ωB97X-D3(BJ) single points of a neutral and its cation, with the neutral's Hartree–Fock orbitals and G0W0 levels, in PySCF (6 atoms): 27 s on 4 vCPUs (AMD EPYC)."]}